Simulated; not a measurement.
{"formula": "SnRuSbO6", "space_group": "P4_2nm", "property": "a calculation that gave no result", "of": {"calculation": "magnetocrystalline anisotropy", "settings": {"functional": "r2SCAN", "self-consistent": false}}, "method": {"name": "magnetocrystalline anisotropy, for the crystal as relaxed in r²SCAN", "program": "dft"}, "notes": ["The remaining notes are on the crystal's structure and ground state.", "The magnetic orders were compared without spin–orbit coupling, which is strong on Ru, and can change which is lowest.", "r²SCAN can choose the wrong magnetic order, or give one to a crystal that really has none."], "caution": "The crystal's structure or ground state is in some doubt; see the notes after the results.", "structure": {"cell": {"a": 4.674, "c": 9.517}, "sites": [["Sn", "2a", 0, 0, 0], ["Ru", "2a", 0, 0, 0.3327], ["Sb", "2a", 0, 0, 0.6664], ["O", "4c", 0.1898, 0.1898, 0.5029], ["O", "4c", 0.1976, 0.1976, 0.1663], ["O", "4c", 0.1947, 0.1947, 0.8294]], "relaxed_in": "r²SCAN", "starting_structure": "a calculated one from the Alexandria database"}, "ground_state": {"method": "r²SCAN", "program": "dft", "energy_above_hull_meV_per_atom": 19, "magnetic_order": "antiferromagnetic", "kind_of_order_is_decided_in_this_method": false}, "notes_on_the_results": {"notes": ["The anisotropy is not settled, since second variation couldn't be solved, and self-consistent runs alone aren't made for an order of so low a symmetry. The finest k-mesh has 32 points, with a smearing of 0.05 eV.", "The remaining notes are on the crystal's structure and ground state.", "The magnetic order is undecided, since the lowest states are too close to rank with confidence.", "The gap depends on the order: in r²SCAN and on the same k-points, another state, with a net moment of 1.0 μB per formula unit, has a gap that is 0.15 eV narrower.", "The ground state's band edges weren't searched for again with spin–orbit coupling, so its gap with that may be too wide.", "Without a U, the gap in r²SCAN of a compound with moments on an open d shell can be several times too narrow."]}, "run_times": {"this_calculation": ["r²SCAN single point with force-theorem magnetic anisotropy, stopped by an error (36 atoms, 32 k-points, spin-polarised): 2.4 min on 16 vCPUs (AMD EPYC).", "r²SCAN single point (36 atoms, 32 k-points, spin-polarised): 43 s on 16 vCPUs (AMD EPYC).", "pymatgen, Ewald sums of magnetic dipoles: 2 s on 4 vCPUs (AMD EPYC).", "Together these used 49 vCPU-minutes."]}}